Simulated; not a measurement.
{"formula": "Si2ON2", "space_group": "Cmc2_1", "property": "point defect", "of": {"defect": "H on N's site"}, "method": {"name": "HSE06 supercell at one k-point, with the atoms relaxed from where r²SCAN left them after a search in PBEsol, and corrected for its size, with r²SCAN's changes of energy in a larger supercell of 160 atoms", "program": "VASP 6.6.1, with our DFT code for the band gap and the permittivities, and pydefect 0.10.1 for the correction", "known_error": "This sort of defect wasn't checked systematically, but donors' levels deeper than 0.1 eV were 0.3 eV from measured ones on average, and anion vacancies' 0.5 eV; those tests had no larger supercell and no relaxation in the hybrid. This method failed a later check on impurities of many sorts, though it would have passed without the cases in Ge. It missed 11 of 52 measured levels, and we allowed at most a fifth. With each missed one put at a band edge, it was off by 17% of the gap on average, and a guess of mid-gap by 24%. That leaves out 54 more, which it hadn't settled or hadn't been run for. Of the 33 in hosts other than Ge it missed 2, and was off by 9%, against that guess's 24%."}, "notes": ["Charges from +2 to −4 were calculated, in a supercell of 80 atoms whose images lie 10.5 Å apart. There, at one mean-value k-point, away from Γ, VASP relaxed 30 defect structures with PBEsol, and then, with r²SCAN, the best at each charge that the defect held. A relaxation stops, often at its first step in the second functional, once it is predicted to gain under 4 meV more in the first or 8 meV in the second, and that gain is counted. One that runs out of steps may have up to 50 meV left. The size correction (after Kumagai and Oba) uses a static permittivity of 5.3 to 6.4 by axis.", "Only the nearest neighbours are listed, so longer bonds may be left out.", "The remaining notes are on the crystal's structure and ground state.", "The gap in r²SCAN is typically 20 to 30% too narrow, by our tests."], "caution": "Some of these results are doubtful; see the notes after them.", "structure": {"cell": {"a": 8.885, "b": 5.501, "c": 4.856}, "sites": [["Si", "8b", 0.1768, 0.1506, 0], ["O", "4a", 0, 0.2108, 0.0513], ["N", "8b", 0.2183, 0.1241, 0.6552]], "relaxed_in": "r²SCAN", "starting_structure": "a measured one from the Crystallography Open Database"}, "values": {"host_band_gap_eV": 6.59, "stable_charges": [2, 0, -2], "transition_levels": [{"charges": "+2/0", "above_valence_band_eV": 1.96, "below_conduction_band_eV": 4.63}, {"charges": "0/-2", "above_valence_band_eV": 4.96, "below_conduction_band_eV": 1.62}]}, "ground_state": {"method": "r²SCAN", "program": "our DFT code", "energy_above_hull_meV_per_atom": 0, "magnetic_order": "none"}, "notes_on_the_results": {"notes": ["VASP then relaxed the perfect cell and seven of the defect's structures in HSE06, on the same lattice. The perfect cell's atoms moved by up to 0.03 Å, which gained 0.02 eV, and the defect's structures were given the same moves beforehand. The valence-band top is the perfect cell's highest level, moved by r²SCAN's step from its k-point to the true top. The gap of 6.59 eV is HSE06's by our DFT code on r²SCAN's structure, less the 0.02 eV by which relaxing narrowed it at the cell's k-point.", "With r²SCAN, VASP also relaxed the states that are stable or nearly so in a larger supercell, of 160 atoms whose images lie 13.2 Å apart, and corrected them likewise. That changed their energies by −0.06 eV at +2, −0.01 eV at +1, +0.02 eV at 0, +0.02 eV at −1 and −0.07 eV at −2. HSE06 wasn't run in that cell, and its energies at those charges are given the same changes.", "As the Fermi level rises through the gap, the defect's charge goes from +2 to 0, then −2. (+2/0) lies 1.96 eV above the valence-band top and 4.63 eV below the conduction-band bottom. It takes more than one electron at once (negative U), and there the charge +1 lies 0.54 eV higher. (0/−2) lies 4.96 eV above the valence-band top and 1.62 eV below the conduction-band bottom. It takes more than one electron at once (negative U), and there the charge −1 lies 0.13 eV higher.", "Counting from the valence-band top, the study from r²SCAN's energies, in HSE06's gap of 6.61 eV on r²SCAN's structure, has (+2/0) at 1.99 eV; (0/−2) at 5.00 eV.", "At a charge of +2, it has 2 Si at 1.66 to 1.74 Å, where N had 3 Si at 1.72 Å (of which 1 Si is now 3.00 Å away), and lies 0.4 Å off the site, and one Si atom has moved 0.9 Å away from the defect's site. At a charge of 0, it has 1 Si at 1.45 Å, where N had 3 Si at 1.72 Å (of which 2 Si are now 2.03 to 2.60 Å away), and lies 1.1 Å off the site. At a charge of −2, it has 3 Si at 1.80 to 2.20 Å, where N had 3 Si at 1.72 Å (of which 1 Si is now 2.34 Å away), and lies 1.3 Å off the site.", "The defect's own relaxation in HSE06 gained 0.01 eV at +2, 0.00 eV at +1, 0.01 eV at 0, 0.01 eV at −1, 0.02 eV at −2, 0.01 eV at −3 and 0.01 eV at −4.", "The following capture's numbers are only for information, and aren't settled, since one of its two states isn't counted as stable. At a charge of −2 the defect can capture a hole from the valence-band top, which frees 4.84 eV. The atoms then move, by 1.9 amu^½ Å in mass-weighted distance, and give 1.45 eV to phonons, so the emission peaks at 3.38 eV. Of that relaxation, 0.29 eV is the correction for the cell's size, mostly for the ions' polarisation beyond it. The motion and its forces are only those within the cell. By the forces that set off that motion, the phonons' mean energy is 80 meV, and so the Huang–Rhys factor is 18. That makes the band 0.80 eV wide at half its height in the cold, and 0.84 eV at 300 K. The two states' parabolas cross 2.0 eV up, which is the classical barrier to capture without light. Any error in HSE06's gap passes into these energies. This capture is at the level (−1/−2), 4.84 eV above the valence-band top and 1.75 eV below the conduction-band bottom. That isn't among the levels above, since the state at a charge of −1 misses being stable by 0.13 eV where it comes nearest. In that state, with one unpaired electron and 59% of the atoms' spin on three Si and one N, it has 1 Si at 1.54 Å, where N had 3 Si at 1.72 Å (of which 2 Si are now 2.38 to 2.45 Å away), and lies 1.4 Å off the site.", "HSE06 often makes so wide a gap too narrow, by a few tenths of an eV or, in the widest, by over 2 eV, so levels may lie further from one edge or both than is given, and one just inside the true gap may be missed.", "The functionals r²SCAN, HSE06 and DD-RSH-CAM agree that this defect can turn positive (a donor level) or negative (an acceptor level), and that it is stable at a charge of +2, 0 and −2. A level counts here however deep it is, and needn't dope the crystal. Further charges may be stable in r²SCAN. Of the levels that can be compared, (+2/0) differs most: r²SCAN, HSE06 and DD-RSH-CAM put it 30%, 30% and 38% of the way up their gaps, and differ by 8% of the gap. These results aren't independent: each hybrid starts from r²SCAN's structures and spins and tries no other charge, and r²SCAN takes HSE06's band edges."]}, "run_times": {"this_property": ["Our DFT code, r²SCAN single point (10 atoms, 72 k-points): 4 s on 4 vCPUs (AMD EPYC).", "Our DFT code, HSE06 single point with band energies (10 atoms, 60 k-points, bands at 2 k-points): 28 s on 16 vCPUs (AMD EPYC).", "Our DFT code, r²SCAN single point with band energies (10 atoms, 180 k-points, bands at 4 k-points): 5 s on 4 vCPUs (AMD EPYC).", "Our DFT code, r²SCAN DFPT Γ-point phonons, permittivity and Born charges with their ground state (10 atoms, 72 k-points, further k-points of its own for the field's response): 14 s on 16 vCPUs (AMD EPYC).", "pydefect, finite-size charge corrections, 42 runs: 1 to 3 s each on 4 vCPUs (AMD EPYC), summing to 97 s.", "Its runs, timed or not, include those on the perfect crystal, and the semilocal search for the defect's structures."]}}